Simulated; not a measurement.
{"formula": "SrIrF6", "space_group": "R-3", "property": "magnetocrystalline anisotropy and orbital moments", "method": {"name": "r²SCAN with spin–orbit coupling", "program": "dft", "known_error": "Our tests hardly cover such a crystal, and so don't give its error."}, "notes": ["These values belong to the calculated collinear order, which may well not be the real one, and another order would have others.", "With 4d and 5d ions we have set three insulators against measurements, whose sizes are uncertain by a factor of two or three. For SrRu₂O₆ and NaOsO₃ r²SCAN gave the measured easy axis, but a smaller size, by up to about five times, or fifteen with canting left out. For (NH₄)₂ReF₆, with rubidium standing in for its ammonium, it gave about twice the size that a powder's susceptibility suggests, and the other sign.", "The finest k-mesh has 432 points, with a smearing of 0.05 eV.", "The anisotropy is for 0 K, and includes the dipolar energy.", "The remaining notes are on the crystal's structure and ground state.", "With spin–orbit coupling a gap in r²SCAN is usually too narrow, so it needn't be nearer the real one than the gap without.", "The magnetic orders were compared without spin–orbit coupling, which is strong on Ir, and can change which is lowest.", "r²SCAN can choose the wrong magnetic order, or give one to a crystal that really has none."], "caution": "Some of these results are doubtful; see the notes after them.", "values": {"anisotropy_constant_MJ_per_m3": -7.77, "anisotropy_energy_meV_per_magnetic_atom": -6.2, "easy_plane_at_right_angles_to": "c", "direction_is_clear_of_the_known_error": null, "spin_magnetisation_T": 0.09}, "structure": {"cell": {"a": 5.365, "c": 15.367}, "sites": [["Sr", "3a", 0, 0, 0], ["Ir", "3b", 0, 0, 0.5], ["F", "18f", 0.0526, 0.3659, 0.2417]], "relaxed_in": "r²SCAN", "starting_structure": "a calculated one, made by putting other elements into a structure from the Materials Project or the Crystallography Open Database and relaxing it with the learned potential PET-OMat"}, "ground_state": {"method": "r²SCAN", "program": "dft", "energy_above_hull_meV_per_atom": 34, "magnetic_order": "ferromagnetic", "kind_of_order_is_decided_in_this_method": false}, "notes_on_the_results": {"notes": ["These values may be far off, even in sign, since it is an insulator whose Ir has 3 of one spin's d orbitals, and 2 of the other's, over 80% full.", "The anisotropy is from self-consistent runs with spin–orbit coupling, since second variation fails for it. In r²SCAN, without the coupling, the spin moments within atomic spheres are Ir 0.52, F 0.04 μB. Without spin–orbit coupling, and on a rough k-mesh, the gap is about 0.5 eV. With the coupling, the narrowest in the self-consistent runs is 0.37 eV.", "The spins come out lying in the plane at right angles to c. Along c they cost 6.19 meV per magnetic atom more, so K = −7.77 MJ/m³.", "No orbital moments are given, since they come from second variation, which fails for this crystal.", "The anisotropy field 2|K|/M would be 214.0 T, but no field, magnetic hardness or energy product is given as a value where μ₀M is under 0.2 T.", "The remaining notes are on the crystal's structure and ground state.", "The crystal lies 34 meV per atom above another structure of this formula, one built by analogy with a form of BaIrF₆, in space group P-1.", "The magnetic order is undecided, since the lowest states are too close to rank with confidence.", "The gap depends on the order: in r²SCAN and on the same k-points, another state, with opposed spins and no net moment, has a gap that is 0.09 eV wider.", "Without a U, the gap in r²SCAN of a compound with moments on an open d shell can be several times too narrow.", "Spin–orbit coupling takes the ground state's largest spin moment from 0.52 to 0.33 μB."]}, "run_times": {"this_property": ["r²SCAN single point with force-theorem magnetic anisotropy, stopped by an error (8 atoms, 5×5×5 k-mesh, spin-polarised): 12 s on 16 vCPUs (AMD EPYC).", "r²SCAN single point (8 atoms, 5×5×5 k-mesh, spin-polarised): 17 s on 4 vCPUs (AMD EPYC).", "pymatgen, Ewald sums of magnetic dipoles: 1 s on 4 vCPUs (AMD EPYC).", "r²SCAN+SOC single point, 2 runs (8 atoms, 5×5×5 k-mesh): 62 s to 2.3 min each on 4 vCPUs (AMD EPYC).", "r²SCAN+SOC single point, 2 runs (8 atoms, 432 k-points): 54 s to 2.1 min each on 16 vCPUs (AMD EPYC).", "Together these used 67 vCPU-minutes."]}}